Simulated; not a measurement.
{"formula": "Sc5Ir4Cu", "space_group": "P4/mmm", "property": "relaxed structure and formation energy", "method": {"name": "r²SCAN", "program": "our DFT code", "known_error": "On alloys and other crystals with few anions or none in our tests, it missed measured formation enthalpies by 0.05 eV per atom and volumes by 1.5% on average. Its competing phases and elements may have used any of our builds. Put on one zero, their energies agreed within 0.13 meV per atom in nine of ten, but about one magnetic run in fifty ended in another state."}, "notes": ["A learned potential took the relaxation's first steps, and DFT finished it. No distortion of lower symmetry was looked for, except any that an order of spins or orbitals brings, so the crystal may be unstable against one.", "The values with spin–orbit coupling rest on a further run, with no atom moved. All the others leave it out. In our tests on six compounds, our DFT code and VASP differed by 0.01 eV per atom on average in the coupling's effect on the formation energy.", "The hull is built from a list of measured and predicted phases of these elements, in the same method. Most of those were relaxed by a learned potential and then loosely by DFT, which in a few left the potential's cell as it was.", "In our tests the cohesive energies of 22 transition metals missed by 0.4 eV per atom on average, and a compound carries its elements' errors in proportion.", "The states at the Fermi level are averaged over about 0.1 eV.", "A label such as Sc1 counts that element's sites, in the structure's order.", "The formation energy is relative to hcp Sc (ferromagnetic in r²SCAN, unlike the real metal; the moments lower that metal by about 40 meV per Sc atom), fcc Ir and fcc Cu.", "Our list of phases has no other structure of this formula, so none was compared."], "values": {"formation_energy_eV_per_atom": -0.964, "energy_above_hull_meV_per_atom": 6, "cohesive_energy_eV_per_atom": 6.22, "band_gap_eV": 0.0, "states_at_fermi_level_per_eV_per_atom": 0.3, "unenhanced_sommerfeld_coefficient_mJ_per_K2_per_mol_of_atoms": 0.7, "density_g_per_cm3": 10.53, "volume_Å3_per_atom": 16.68, "magnetic_order": "none", "formation_energy_with_spin_orbit_eV_per_atom": -0.948, "band_gap_with_spin_orbit_eV": 0.0, "states_at_fermi_level_with_spin_orbit_per_eV_per_atom": 0.3, "dimensions_of_bonding": 3, "is_polar": false, "nearest_neighbours_Å": {"Sc–Ir": 2.77, "Sc–Cu": 2.82}, "neighbours": {"Sc1": "8 Ir at 2.78 Å and 6 Sc (4 at 3.17 and 2 at 3.28 Å)", "Sc2": "8 Ir (4 at 2.78 and 4 at 2.80 Å) and 6 Sc (4 at 3.17, 1 at 3.28 and 1 at 3.29 Å)", "Sc3": "4 Ir at 2.77 Å, 4 Cu at 2.82 Å and 6 Sc (4 at 3.17, 1 at 3.29 and 1 at 3.41 Å)", "Ir1": "8 Sc at 2.78 Å and 4 Ir at 3.17 Å", "Ir2": "8 Sc (4 at 2.77 and 4 at 2.80 Å) and 4 Ir at 3.17 Å", "Cu": "8 Sc at 2.82 Å and 4 Cu at 3.17 Å"}, "shortest_distances_of_other_pairs_Å": {"Ir–Cu": 3.33}, "lowest_mixture_of_other_formulas": [{"formula": "Sc6Ir5Cu", "space_group": "Immm", "share_of_atoms": 0.9, "formation_energy_eV_per_atom": -0.995, "structure_is_by_analogy": true}, {"formula": "Sc2IrCu", "space_group": "Fm-3m", "share_of_atoms": 0.1, "formation_energy_eV_per_atom": -0.741, "structure_is_from": "the Materials Project"}], "energy_above_that_mixture_meV_per_atom": 6}, "structure": {"cell": {"a": 3.174, "c": 16.556}, "sites": [["Sc", "1a", 0, 0, 0], ["Sc", "2g", 0, 0, 0.1982], ["Sc", "2g", 0, 0, 0.397], ["Ir", "2h", 0.5, 0.5, 0.0992], ["Ir", "2h", 0.5, 0.5, 0.2991], ["Cu", "1d", 0.5, 0.5, 0.5]], "relaxed_in": "r²SCAN", "before_relaxation": {"source": "a calculated one from the Alexandria database", "space_group": "P4/mmm", "cell": {"a": 3.183, "c": 16.753}, "sites": [["Sc", "1a", 0, 0, 0], ["Sc", "2g", 0, 0, 0.1989], ["Sc", "2g", 0, 0, 0.3982], ["Ir", "2h", 0.5, 0.5, 0.0994], ["Ir", "2h", 0.5, 0.5, 0.2994], ["Cu", "1d", 0.5, 0.5, 0.5]]}}, "notes_on_the_results": {"notes": ["No lower state came from starting with parallel spins.", "Its electrons could fill whole bands, but these overlap the next by at least 0.88 eV."]}, "run_times": {"relaxation_and_ground_state": ["The learned potential PET-MAD, first guess at the structure, which DFT may not use (10 atoms): 16 s on 4 vCPUs (Intel Xeon).", "Our DFT code, r²SCAN single point, 5 runs (10 atoms): from 12 s (50 k-points, spin-polarised) to 23 s (256 k-points, spin-polarised, light settings) on 4 vCPUs (AMD EPYC), summing to 86 s.", "Our DFT code, r²SCAN relaxation, 2 runs (10 atoms, 5 steps): 11 s (288 k-points) and 11 s (484 k-points) on 16 vCPUs (AMD EPYC).", "Our DFT code, r²SCAN single point with band energies (10 atoms, 288 k-points, bands at 162 k-points): 13 s on 16 vCPUs (AMD EPYC).", "Our DFT code, r²SCAN single point with density of states (10 atoms, 162 k-points, 1,296-point k-mesh for the density of states): 15 s on 4 vCPUs (AMD EPYC).", "Our DFT code, r²SCAN+SOC single point with density of states (10 atoms, 162 k-points, 1,296-point k-mesh for the density of states): 28 s on 16 vCPUs (AMD EPYC).", "Together these used 25 vCPU-minutes."]}}